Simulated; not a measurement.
{"formula": "Na2PbMnBr6", "space_group": "R3", "property": "magnetic ground state among collinear orders", "method": {"name": "r²SCAN+U+rVV10 (U = 1.7 eV on Mn)", "program": "dft", "known_error": "On oxides and halides with a U in our tests, it told rightly whether a magnet has a net moment or is an antiferromagnet in 158 of 184, missed measured ordered moments by 0.3 μB on average, and gave an order to 10 of 11 that really have none. Its competing phases and elements may have used any of our builds. Put on one zero, their energies agreed within 0.13 meV per atom in nine of ten, but about one magnetic run in fifty ended in another state."}, "notes": ["The moments are spins alone, and a site's is that within a sphere whose radius is about 0.4 of its atom's shortest bond.", "The values with spin–orbit coupling rest on a further run, with no atom moved and the spins started along c. All the others leave it out.", "In our tests on five chlorides and bromides, the gap in r²SCAN with a U was up to 1.5 eV too narrow.", "With spin–orbit coupling a gap in r²SCAN+U+rVV10 is usually too narrow, so it needn't be nearer the real one than the gap without."], "caution": "Some of these results are doubtful; see the notes after them.", "values": {"magnetic_order": "antiferromagnetic", "kind_of_order_is_decided_in_this_method": true, "net_moment_μB_per_formula_unit": 0.0, "site_moments_μB": {"Mn": [4.56, -4.56]}, "with_spin_orbit": {"sizes_of_spin_moments_μB": {"Mn": 4.56}}, "without_it_on_the_same_k_points": {"sizes_of_spin_moments_μB": {"Mn": 4.56}}, "list_of_orders": [{"order": "the ground state's order (spins opposed in 2/3 of the Mn–Mn pairs at 7.23 Å and 1/3 at 7.76 Å)", "energy_meV_per_magnetic_atom": -1.3}, {"order": "spins opposed in none of the Mn–Mn pairs at 7.23 Å and all at 7.76 Å", "energy_meV_per_magnetic_atom": -1.1}, {"order": "spins opposed in 2/3 of the Mn–Mn pairs at 7.23 Å and 2/3 at 7.76 Å", "energy_meV_per_magnetic_atom": -0.4}, {"order": "parallel spins", "energy_meV_per_magnetic_atom": 0}]}, "structure": {"cell": {"a": 7.235, "c": 19.61}, "sites": [["Na", "3a", 0, 0, 0], ["Na", "3a", 0, 0, 0.4922], ["Pb", "3a", 0, 0, 0.1925], ["Mn", "3a", 0, 0, 0.6876], ["Br", "9b", 0.0085, 0.3611, 0.4253], ["Br", "9b", 0.0362, 0.6625, 0.2663]], "relaxed_in": "r²SCAN+U+rVV10 (U = 1.7 eV on Mn)", "starting_structure": "a calculated one from the Alexandria database"}, "ground_state": {"method": "r²SCAN+U+rVV10", "program": "dft", "energy_above_hull_meV_per_atom": 39}, "notes_on_the_results": {"notes": ["By their coarse meshes of k-points, the list's energies can be several meV off.", "Spins are opposed in 2/3 of the Mn–Mn pairs at 7.23 Å and in 1/3 at 7.76 Å. The spins form alternating (101) layers, 6.0 Å apart. With its spins parallel, the net moment is 5.00 μB per formula unit, which counts the spin outside the spheres too. The spins lie 7.2 Å or more apart and hardly couple, so they would be paramagnetic at all but the lowest temperatures.", "This is the lowest state found from four collinear starts. The list's distances and energies, per Mn, are from rougher runs with fewer k-points, on the structure relaxed from parallel spins. With the full k-points, and relaxed only where that promised a gain, this state lies 1.3 meV per Mn below parallel spins. Relaxing this order promised next to no gain, so its structure is the one to which the parallel start relaxed."]}}